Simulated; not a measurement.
{"material": "amorphous Zn₀.₉Si₀.₁O₁.₁ on GaN", "family": "amorphous insulators on GaN and silicon carbide", "design": {"channel": "GaN", "host": "Zn", "guest": "Si", "share": 0.1, "nitrogen": 0}, "what": "one cell of amorphous Zn₀.₉Si₀.₁O₁.₁", "formula": "Zn58O72Si7", "method": "Quenched from the melt with the learned potential PET-MAD, which also gave the vibrations, and relaxed with its cell in r²SCAN (our DFT code). The gap with vibrations is from one snapshot, so its difference from the gap at rest is noisy. A gap is at Γ. It passes over one filled level for every 20 anions, and up to as many empty ones that are spread over fewer than ten atoms. The optical permittivity is from r²SCAN in VASP.", "check_against_measurements": {"summary": "Barriers for holes were compared with 18 photoemission values from three groups, mostly of simple oxides on GaN. A change of insulator within one group's values was 0.63 eV off, against 1.03 eV for predicting no change, but among the metal oxides alone it was hardly better than predicting no change. Barriers for electrons failed the same check (1.6 eV off, no better than no change), and oxynitrides, the interface's own dipole and the other properties are unchecked.", "properties": {"barrier for holes": {"bar": "missed, with an error in a change of 0.63 eV, where 0.5 was allowed and predicting no change gives 1.03", "least_change_taken_as_resolved": "0.65 eV"}}, "failed": {"barrier for electrons": "an error in a change of 1.63 eV, against a bar of 0.50 and 1.60 for predicting no change"}}, "known_limit": "Against 12 measured cases on GaN and SiC, ten of this method's conduction edges were within about 0.8 eV, as often high as low. MgO's was about 3 eV too low, and that of an oxide of Al and Ti 1.5 eV too high. So a change in the barrier for electrons between insulators was no better than predicting none.", "caveats": ["By our own rule, a cell is partly crystallised if its cations' strongest Bragg peak is over half a perfect crystal's. Glassy ones have 0.15 to 0.4 of it, and some lie between.", "The hybrid's gaps of these glasses can miss those of real films by about 2 eV either way. Silica's is 9.9 eV against a measured 8.9 (Afanas'ev and Stesmans, 2000), and MgO's barriers on GaN are 2.3 eV for holes and 0.1 for electrons, against a measured 1.2 and 2.8 (Supardan and colleagues, 2019)."], "quench_ps": 15.3, "partly_crystallised": false, "density_g_cm3": 4.811, "optical_permittivity_zz": 3.625, "gap_ev": {"r2scan": 1.717, "hse06": 2.958, "dielectric_dependent_pbe0": 3.941, "dielectric_dependent_pbe0_with_vibrations": 3.795}, "cations": {"Si": {"anions_around": 4.0, "median_bond_angstrom": 1.635}, "Zn": {"anions_around": 4.0, "median_bond_angstrom": 1.977}}, "largest_force_left_ev_angstrom": 0.029, "structure_from_learned_potential": {"lattice_angstrom": [[12.204, 0.0, 0.0], [0.0, 12.204, 0.0], [0.0, 0.0, 12.204]], "sites_fractional": [["O", 0.5752, 0.7122, 0.7014], ["Zn", 0.2827, 0.4893, 0.6324], ["O", 0.957, 0.5278, 0.8273], ["O", 0.9253, 0.8447, 0.8897], ["Zn", 0.5695, 0.0373, 0.6338], ["Zn", 0.867, 0.2093, 0.8162], ["Zn", 0.8741, 0.5881, 0.1441], ["Zn", 0.8358, 0.5891, 0.5708], ["Zn", 0.0076, 0.1994, 0.6164], ["O", 0.8013, 0.2083, 0.654], ["O", 0.3328, 0.0691, 0.4123], ["O", 0.8958, 0.035, 0.2535], ["O", 0.1309, 0.4272, 0.4165], ["Zn", 0.0496, 0.4121, 0.777], ["O", 0.9981, 0.6554, 0.0658], ["O", 0.4157, 0.8601, 0.1301], ["O", 0.4918, 0.909, 0.5553], ["O", 0.0866, 0.7404, 0.5722], ["Si", 0.8153, 0.7625, 0.3467], ["O", 0.7642, 0.4562, 0.5258], ["O", 0.2509, 0.8241, 0.28], ["Si", 0.4842, 0.3574, 0.9922], ["Zn", 0.2824, 0.7318, 0.9814], ["O", 0.1543, 0.1522, 0.5685], ["Zn", 0.4891, 0.5613, 0.3176], ["O", 0.4128, 0.6904, 0.2858], ["O", 0.7933, 0.2213, 0.1395], ["O", 0.2569, 0.2219, 0.8174], ["O", 0.3962, 0.132, 0.142], ["Zn", 0.706, 0.7862, 0.6689], ["O", 0.782, 0.4867, 0.0593], ["O", 0.0531, 0.8678, 0.1336], ["Zn", 0.2365, 0.7694, 0.5887], ["Zn", 0.8172, 0.3096, 0.5319], ["O", 0.9286, 0.818, 0.3938], ["Zn", 0.9189, 0.8013, 0.0917], ["Zn", 0.324, 0.6414, 0.7875], ["O", 0.7834, 0.661, 0.4235], ["Zn", 0.4363, 0.1442, 0.8229], ["O", 0.4145, 0.7316, 0.8888], ["Zn", 0.1179, 0.1768, 0.8795], ["Zn", 0.05, 0.48, 0.285], ["Zn", 0.2815, 0.3678, 0.4151], ["Zn", 0.0547, 0.6068, 0.922], ["O", 0.3192, 0.8525, 0.7172], ["Zn", 0.8602, 0.4502, 0.9175], ["O", 0.4633, 0.2952, 0.8756], ["O", 0.1058, 0.6343, 0.3043], ["Si", 0.0938, 0.372, 0.0372], ["Zn", 0.3441, 0.9928, 0.0759], ["O", 0.7149, 0.8575, 0.3452], ["O", 0.1421, 0.4372, 0.9289], ["O", 0.6086, 0.4974, 0.3733], ["O", 0.9623, 0.3699, 0.0298], ["O", 0.9751, 0.3307, 0.5328], ["Zn", 0.6301, 0.9169, 0.4677], ["O", 0.8028, 0.904, 0.072], ["Zn", 0.2434, 0.1884, 0.137], ["O", 0.89, 0.4713, 0.2637], ["Zn", 0.0584, 0.0069, 0.213], ["O", 0.0398, 0.0359, 0.9045], ["Si", 0.0511, 0.4403, 0.5243], ["O", 0.7819, 0.1319, 0.9334], ["Zn", 0.4493, 0.7774, 0.6387], ["Zn", 0.5688, 0.7342, 0.8578], ["Zn", 0.9742, 0.7667, 0.6695], ["Zn", 0.7743, 0.8175, 0.9333], ["O", 0.7511, 0.2375, 0.3972], ["O", 0.3641, 0.3724, 0.0482], ["Zn", 0.3596, 0.004, 0.5592], ["O", 0.5672, 0.3826, 0.6711], ["O", 0.325, 0.3475, 0.5656], ["O", 0.2265, 0.9166, 0.5311], ["Zn", 0.9502, 0.9781, 0.3996], ["Zn", 0.8135, 0.0484, 0.6149], ["O", 0.6359, 0.0285, 0.1184], ["O", 0.8372, 0.7066, 0.6706], ["Zn", 0.7681, 0.5098, 0.366], ["Zn", 0.607, 0.436, 0.5198], ["O", 0.102, 0.0317, 0.3616], ["Zn", 0.2596, 0.6095, 0.3069], ["O", 0.5321, 0.4765, 0.9489], ["Zn", 0.7131, 0.9168, 0.2017], ["O", 0.6443, 0.897, 0.874], ["Zn", 0.0985, 0.9907, 0.5803], ["Zn", 0.5687, 0.9652, 0.9943], ["Zn", 0.7171, 0.2661, 0.9939], ["Zn", 0.8067, 0.0652, 0.074], ["Zn", 0.1198, 0.9516, 0.0146], ["O", 0.5606, 0.1766, 0.2993], ["O", 0.5776, 0.2967, 0.0645], ["O", 0.4347, 0.0201, 0.9292], ["O", 0.1244, 0.4484, 0.6373], ["Zn", 0.3848, 0.8932, 0.8537], ["O", 0.686, 0.6906, 0.9487], ["O", 0.0516, 0.9066, 0.7297], ["O", 0.1436, 0.2476, 0.028], ["O", 0.1802, 0.6829, 0.8597], ["O", 0.7088, 0.9312, 0.6129], ["O", 0.8308, 0.7245, 0.2192], ["Si", 0.966, 0.9541, 0.827], ["Zn", 0.6712, 0.2749, 0.7347], ["O", 0.1916, 0.0406, 0.1267], ["Zn", 0.4629, 0.2706, 0.6038], ["Zn", 0.2585, 0.2217, 0.6609], ["Zn", 0.1124, 0.7253, 0.1706], ["Zn", 0.2928, 0.3963, 0.1863], ["Zn", 0.5544, 0.1605, 0.1419], ["O", 0.0146, 0.2518, 0.7746], ["Zn", 0.7102, 0.0339, 0.8292], ["O", 0.7611, 0.3383, 0.8581], ["Zn", 0.4951, 0.447, 0.7904], ["O", 0.5582, 0.2854, 0.4819], ["O", 0.9772, 0.5482, 0.4999], ["O", 0.3311, 0.6461, 0.6204], ["O", 0.6007, 0.1284, 0.76], ["O", 0.3456, 0.4781, 0.3123], ["O", 0.2706, 0.6878, 0.1289], ["O", 0.9536, 0.0502, 0.5428], ["O", 0.3417, 0.4817, 0.785], ["O", 0.4041, 0.1299, 0.6568], ["Zn", 0.2383, 0.9422, 0.3726], ["Si", 0.6234, 0.1934, 0.414], ["Si", 0.3481, 0.7755, 0.204], ["O", 0.2424, 0.8864, 0.9429], ["Zn", 0.0325, 0.6915, 0.4361], ["Zn", 0.1783, 0.8338, 0.8007], ["O", 0.8675, 0.0211, 0.7696], ["Zn", 0.1916, 0.1563, 0.4113], ["Zn", 0.4025, 0.1479, 0.3021], ["O", 0.2656, 0.2554, 0.2944], ["O", 0.1358, 0.4251, 0.1544], ["O", 0.6264, 0.0798, 0.4818], ["Zn", 0.8245, 0.1659, 0.2842], ["Zn", 0.8541, 0.3645, 0.1494], ["Zn", 0.2841, 0.3658, 0.8848], ["Zn", 0.6591, 0.5502, 0.9942]]}, "structure_after_r2scan": {"lattice_angstrom": [[12.278, -0.199, 0.168], [-0.199, 11.961, -0.011], [0.168, -0.011, 12.087]], "sites_fractional": [["O", 0.5663, 0.7005, 0.6901], ["Zn", 0.2844, 0.4831, 0.631], ["O", 0.9686, 0.5501, 0.8286], ["O", 0.9332, 0.8238, 0.8621], ["Zn", 0.5619, 0.0343, 0.6239], ["Zn", 0.8588, 0.2157, 0.809], ["Zn", 0.8797, 0.5888, 0.147], ["Zn", 0.8293, 0.5798, 0.5698], ["Zn", 0.0074, 0.1975, 0.6191], ["O", 0.8008, 0.2062, 0.6508], ["O", 0.3296, 0.0701, 0.422], ["O", 0.8918, 0.0279, 0.2528], ["O", 0.1371, 0.4372, 0.4187], ["Zn", 0.0529, 0.4188, 0.7832], ["O", 0.0109, 0.6578, 0.0766], ["O", 0.4375, 0.8557, 0.11], ["O", 0.4869, 0.9036, 0.5421], ["O", 0.0644, 0.7393, 0.6221], ["Si", 0.8207, 0.7631, 0.3515], ["O", 0.7614, 0.4451, 0.5184], ["O", 0.2652, 0.8522, 0.2493], ["Si", 0.4757, 0.3477, 0.999], ["Zn", 0.2865, 0.7373, 0.9782], ["O", 0.1508, 0.1467, 0.5707], ["Zn", 0.4907, 0.5761, 0.3227], ["O", 0.4138, 0.7069, 0.2925], ["O", 0.8029, 0.2191, 0.1226], ["O", 0.2355, 0.2175, 0.8232], ["O", 0.3997, 0.1215, 0.1443], ["Zn", 0.7051, 0.7749, 0.6611], ["O", 0.7805, 0.4901, 0.0635], ["O", 0.0604, 0.8735, 0.1356], ["Zn", 0.2167, 0.757, 0.5957], ["Zn", 0.8223, 0.3013, 0.5208], ["O", 0.9327, 0.8192, 0.402], ["Zn", 0.9304, 0.8011, 0.092], ["Zn", 0.3238, 0.6405, 0.783], ["O", 0.7831, 0.6587, 0.4273], ["Zn", 0.4509, 0.1371, 0.8229], ["O", 0.4153, 0.7362, 0.8772], ["Zn", 0.0969, 0.1775, 0.8926], ["Zn", 0.0505, 0.4989, 0.2947], ["Zn", 0.2844, 0.3691, 0.4194], ["Zn", 0.0739, 0.6091, 0.9377], ["O", 0.321, 0.8684, 0.7031], ["Zn", 0.8589, 0.468, 0.9142], ["O", 0.4473, 0.2906, 0.8798], ["O", 0.1152, 0.656, 0.3264], ["Si", 0.095, 0.3863, 0.0421], ["Zn", 0.3387, 0.9925, 0.0642], ["O", 0.7245, 0.8581, 0.3466], ["O", 0.1494, 0.4507, 0.931], ["O", 0.6048, 0.5036, 0.3725], ["O", 0.9655, 0.3929, 0.0263], ["O", 0.9787, 0.3282, 0.5306], ["Zn", 0.6292, 0.911, 0.4621], ["O", 0.8196, 0.8998, 0.0566], ["Zn", 0.2594, 0.2015, 0.1225], ["O", 0.8932, 0.4716, 0.2661], ["Zn", 0.062, 0.0212, 0.2042], ["O", 0.0073, 0.0351, 0.9279], ["Si", 0.0532, 0.4431, 0.5263], ["O", 0.7644, 0.1377, 0.9169], ["Zn", 0.4467, 0.7698, 0.6265], ["Zn", 0.5708, 0.7269, 0.8483], ["Zn", 0.9623, 0.6964, 0.7403], ["Zn", 0.7778, 0.8076, 0.9259], ["O", 0.7508, 0.2394, 0.3843], ["O", 0.3584, 0.3554, 0.065], ["Zn", 0.3468, 0.9861, 0.5647], ["O", 0.5643, 0.3821, 0.6725], ["O", 0.3242, 0.3404, 0.5679], ["O", 0.2073, 0.8969, 0.5178], ["Zn", 0.9522, 0.984, 0.3984], ["Zn", 0.8107, 0.0395, 0.6156], ["O", 0.6507, 0.0179, 0.1168], ["O", 0.8195, 0.6819, 0.6839], ["Zn", 0.7647, 0.5065, 0.362], ["Zn", 0.6039, 0.4365, 0.5191], ["O", 0.1019, 0.0381, 0.3536], ["Zn", 0.263, 0.6212, 0.3297], ["O", 0.5217, 0.4729, 0.9577], ["Zn", 0.7479, 0.927, 0.2032], ["O", 0.6429, 0.8853, 0.8824], ["Zn", 0.0909, 0.9822, 0.5841], ["Zn", 0.5601, 0.9301, 0.0158], ["Zn", 0.7139, 0.2727, 0.9891], ["Zn", 0.8101, 0.0622, 0.0434], ["Zn", 0.1193, 0.9559, 0.0057], ["O", 0.5593, 0.1749, 0.2951], ["O", 0.5729, 0.2868, 0.0607], ["O", 0.4488, 0.0154, 0.9296], ["O", 0.1234, 0.454, 0.6397], ["Zn", 0.3916, 0.8983, 0.8408], ["O", 0.6882, 0.6749, 0.9322], ["O", 0.0752, 0.9496, 0.744], ["O", 0.1342, 0.2584, 0.0356], ["O", 0.1857, 0.6929, 0.8544], ["O", 0.6986, 0.925, 0.6139], ["O", 0.8386, 0.7274, 0.2219], ["Si", 0.9651, 0.9536, 0.824], ["Zn", 0.6735, 0.28, 0.7263], ["O", 0.1906, 0.0565, 0.1093], ["Zn", 0.4594, 0.2646, 0.604], ["Zn", 0.2549, 0.2052, 0.6687], ["Zn", 0.1268, 0.7404, 0.1856], ["Zn", 0.2866, 0.4102, 0.1974], ["Zn", 0.5583, 0.142, 0.138], ["O", 0.0081, 0.2583, 0.7792], ["Zn", 0.6957, 0.0245, 0.8229], ["O", 0.7597, 0.3538, 0.8534], ["Zn", 0.4954, 0.449, 0.7946], ["O", 0.5587, 0.281, 0.4815], ["O", 0.9775, 0.549, 0.5036], ["O", 0.324, 0.6457, 0.6118], ["O", 0.6006, 0.1273, 0.7491], ["O", 0.3476, 0.4909, 0.322], ["O", 0.2824, 0.6864, 0.1262], ["O", 0.9509, 0.05, 0.5439], ["O", 0.3434, 0.4807, 0.7829], ["O", 0.3993, 0.1222, 0.6626], ["Zn", 0.2339, 0.9449, 0.3668], ["Si", 0.6236, 0.1917, 0.408], ["Si", 0.3612, 0.78, 0.1937], ["O", 0.2491, 0.8946, 0.9436], ["Zn", 0.0269, 0.7069, 0.47], ["Zn", 0.1805, 0.8467, 0.7954], ["O", 0.8621, 0.0097, 0.7696], ["Zn", 0.1924, 0.1597, 0.414], ["Zn", 0.4, 0.1474, 0.3037], ["O", 0.2698, 0.2599, 0.2952], ["O", 0.1354, 0.4422, 0.1595], ["O", 0.631, 0.0766, 0.4759], ["Zn", 0.8182, 0.1614, 0.2682], ["Zn", 0.8581, 0.3664, 0.1468], ["Zn", 0.2803, 0.3604, 0.8788], ["Zn", 0.6545, 0.5403, 0.9995]]}, "run_times": ["r²SCAN and HSE06 on the channel's crystal in our DFT code (4 atoms): 11 s on 16 vCPUs (Intel Xeon).", "melt, quench and vibrations of the glass with PET-MAD, 6 runs (137 atoms): 2,350 to 3,089 s each on 4 vCPUs (AMD EPYC).", "r²SCAN relaxation of the glass in our DFT code, 6 runs (137 atoms): 147 to 1,502 s each on 16 vCPUs (AMD EPYC, Intel Xeon).", "levels of the glass in our DFT code, once with HSE06 and twice with dielectric-dependent PBE0, 6 runs (137 atoms): 474 to 1,198 s each on 16 vCPUs (AMD EPYC, Intel Xeon).", "melt and quench of the insulator on the channel with PET-MAD, 10 runs (322 atoms): 1,281 to 2,316 s each on 16 vCPUs (AMD EPYC).", "r²SCAN relaxation of the stack in our DFT code, 10 runs (412 atoms): 392 to 889 s each on 16 vCPUs (AMD EPYC, Intel Xeon)."]}